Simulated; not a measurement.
{"formula": "CoSeO3·H2O", "space_group": "P2_1/c", "property": "one free layer's structure and bands, and the energy to peel it off the crystal", "method": {"name": "r²SCAN+U+rVV10 (U = 2.3 eV on Co), with HSE06 for the gap that is marked so", "program": "dft", "known_error": "Layers with moments or a Hubbard U are all but untested against measurement, and in our tests of r²SCAN+rVV10 on others its exfoliation energies lay within the wide scatter of measurements for three crystals and 35% under the one measurement for a fourth, the gaps of 11 monolayers were on average a fifth narrower than tunnelling spectra give on a substrate (which itself narrows them), and the ionisation energies of three dichalcogenides were within 0.15 eV of the usual values on a substrate, so that with the narrow gaps their affinities came out 0.4 to 0.6 eV too large, while wide-gap BN's ionisation energy was 1.5 eV too small. Those tests were all without HSE06."}, "notes": ["Here k is in the reciprocal vectors of the layer's cell.", "The layer's gap and levels depend on the Hubbard U, and on the program: in our tests on three such layers, two programs' gaps differed by 0.03 to 0.5 eV.", "The layer's values leave out spin–orbit coupling.", "The free layer keeps the order of spins that it has within the crystal, and no other was tried.", "The shortest contact between the crystal's layers is H–Se.", "The layer was relaxed with about 14 Å of vacuum between its images, keeping its symmetry, and wasn't tested for distortions or unstable vibrations. Its cell is converged to about 0.3% by its stress, with any steps made between relaxations in fixed cells.", "The space group and the ground state are the bulk crystal's, as are the sizes of the errors in the later notes, though their warnings about the method hold for the layer too.", "The remaining notes are on the crystal's structure and ground state.", "In our tests on oxides, the gap in r²SCAN with a U missed measured ones by 0.5 eV on average, and was about as often too wide as too narrow.", "r²SCAN+U+rVV10 can choose the wrong magnetic order, or give one to a crystal that really has none."], "caution": "Some of these results are doubtful; see the notes after them.", "values": {"exfoliation_energy_meV_per_Å2": 16.1, "exfoliation_energy_meV_per_atom": 27, "layer_band_gap_eV": 3.57, "layer_gap_is_direct": null, "layer_least_direct_gap_eV": 3.59, "layer_least_direct_gap_at": "Γ", "layer_band_gap_hse06_eV": 4.74, "layer_ionisation_energy_eV": 5.83, "layer_electron_affinity_eV": 2.27, "layer_magnetic_order": "antiferromagnetic", "layer_thickness_between_outermost_nuclei_Å": 3.88, "layer_strain_when_freed_percent": {"least": -1.2, "greatest": 1.0}, "layer_spacing_in_the_crystal_Å": 6.39, "shortest_contact_between_layers_Å": 3.03}, "structure": {"free_layer": {"layer_group_in_its_standard_setting": "p11a", "cell": {"a": 4.747, "b": 5.666, "gamma": 90.17}, "columns": ["element", "x", "y", "height_Å", "moment_within_its_sphere_μB"], "atoms": [["Co", 0.1815, 0.3905, -0.249, 2.61], ["Co", 0.6815, 0.8905, 0.249, -2.61], ["H", 0.7613, 0.5283, -1.685, 0.0], ["H", 0.7555, 0.2562, -1.673, 0.0], ["H", 0.2555, 0.7562, 1.673, 0.0], ["H", 0.2613, 0.0283, 1.685, 0.0], ["Se", 0.2651, 0.8908, -1.941, 0.0], ["Se", 0.7651, 0.3908, 1.941, 0.0], ["O", 0.883, 0.3907, -1.777, 0.02], ["O", 0.9273, 0.8902, -1.505, -0.02], ["O", 0.4136, 0.6665, -0.992, 0.01], ["O", 0.4141, 0.1155, -0.992, 0.01], ["O", 0.9136, 0.1665, 0.992, -0.01], ["O", 0.9141, 0.6155, 0.992, -0.01], ["O", 0.4273, 0.3902, 1.505, 0.02], ["O", 0.383, 0.8907, 1.777, -0.02]], "relaxed_in": "r²SCAN+U+rVV10 (U = 2.3 eV on Co)"}, "bulk_crystal": {"cell": {"a": 4.77, "b": 12.782, "c": 7.307, "beta": 129.36}, "sites": [["Co", "4e", 0.2038, 0.2318, 0.3835], ["H", "4e", 0.2611, 0.6104, 0.9577], ["H", "4e", 0.4477, 0.6277, 0.2238], ["Se", "4e", 0.3801, 0.5979, 0.6141], ["O", "4e", 0.047, 0.6295, 0.6205], ["O", "4e", 0.2556, 0.1737, 0.6633], ["O", "4e", 0.2988, 0.674, 0.3864], ["O", "4e", 0.5026, 0.1113, 0.3845]], "relaxed_in": "r²SCAN+U+rVV10 (U = 2.3 eV on Co)", "starting_structure": "a calculated one from the Materials Project"}}, "ground_state": {"method": "r²SCAN+U+rVV10", "program": "dft", "energy_above_hull_meV_per_atom": 8, "magnetic_order": "antiferromagnetic"}, "notes_on_the_results": {"notes": ["The layer's gap comes out indirect, with its valence top at Γ and its conduction bottom at k = (0.5, −0.5), but by under 0.1 eV, too little for the method to settle.", "In HSE06, by the DFT code, at the same positions and without spin–orbit coupling, the layer's gap is 4.74 eV. The crystal's gap in HSE06 is 4.65 eV.", "Its electrons with a Hubbard U keep the orbitals that they fill in the crystal."]}, "run_times": {"this_property": ["r²SCAN+U+rVV10 single point, 7 runs (spin-polarised): from 71 s to 4.9 min (both of those: 32 atoms, 60 k-points) on 4 vCPUs, summing to 15 min.", "r²SCAN+U+rVV10 single point (16 atoms, 20 k-points, spin-polarised, cell with vacuum): 20 s on 16 vCPUs (AMD EPYC).", "r²SCAN+U+rVV10 relaxation in a fixed cell, 4 runs (16 atoms, 20 k-points, spin-polarised, cell with vacuum): from 53 s (5 steps) to 81 s (7 steps) on 4 vCPUs (Intel Xeon 6975P-C), summing to 4.6 min.", "r²SCAN+U+rVV10 relaxation in a fixed cell, 2 runs (spin-polarised): 36 s (16 atoms, 20 k-points, cell with vacuum, 7 steps) and 62 s (32 atoms, 60 k-points, 6 steps) on 16 vCPUs.", "r²SCAN+U+rVV10 single point with band energies, 2 runs (16 atoms, 20 k-points, spin-polarised, cell with vacuum): 33 s (bands at 41 k-points) and 61 s (bands at 75 k-points) on 16 vCPUs (AMD EPYC).", "HSE06 single point with band energies, 2 runs (spin-polarised): 71 s (16 atoms, 12 k-points, bands at 3 k-points, cell with vacuum) and 1.8 min (32 atoms, 16 k-points, bands at 1 k-point) on 16 vCPUs (AMD EPYC).", "Together these used 3.0 vCPU-hours."]}}